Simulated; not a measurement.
{"material": "amorphous Ge₁₅S₅₀Te₃₅", "nominal_atomic_percent": {"Ge": 15.0, "S": 50.0, "Te": 35.0}, "how_its_cells_were_made": "A learned potential (a NEP) cooled 6 melts of about 100 atoms (starting temperature 1200 K) at 0.7 K/ps, under 0.3 GPa, and another, PET-MAD, annealed them. VASP, in r²SCAN+rVV10 without spin, then relaxed each glass's atoms and volume at 0 K. The melts were cooled under a load, which was chosen to bring six trial glasses near their measured densities. So fast a quench leaves more disorder than a real glass has, and the composition may really crystallise or unmix.", "cell": "Number 4 of 6. One cell's values scatter about the glass's.", "atoms_in_the_cell": {"Ge": 15, "S": 50, "Te": 35}, "structure": {"method": "A learned potential's quench, last relaxed in r²SCAN+rVV10 by our DFT code.", "cubic_cell_side_angstrom": 14.379, "positions_angstrom": {"Ge": [[8.35, 7.71, 12.43], [7.76, 0.73, 7.6], [4.45, 12.44, 0.14], [5.99, 12.47, 11.97], [6.81, 7.59, 7.85], [10.67, 13.77, 8.12], [7.63, 0.75, 13.63], [12.5, 11.48, 8.02], [2.78, 3.33, 9.16], [5.1, 3.09, 4.34], [6.93, 9.73, 9.87], [4.8, 0.04, 6.4], [1.57, 0.87, 6.87], [7.74, 4.26, 4.34], [0.57, 1.22, 10.2]], "S": [[5.66, 1.07, 8.19], [13.36, 4.59, 6.71], [6.46, 7.65, 13.64], [0.05, 13.94, 11.56], [11.54, 12.67, 6.37], [7.74, 0.3, 5.39], [7.75, 9.62, 7.79], [3.99, 13.32, 12.49], [14.18, 0.65, 8.18], [10.23, 7.93, 13.73], [5.62, 1.84, 13.73], [10.85, 1.59, 7.68], [7.64, 6.43, 3.9], [10.64, 1.81, 12.2], [5.66, 11.56, 9.98], [2.53, 2.88, 6.96], [6.72, 3.0, 2.78], [2.94, 13.48, 7.14], [2.67, 11.42, 0.99], [4.59, 4.51, 9.28], [8.57, 13.26, 8.55], [11.94, 12.85, 9.72], [8.46, 9.75, 11.47], [9.06, 2.38, 8.35], [4.13, 1.11, 4.55], [0.92, 4.49, 9.77], [5.75, 7.85, 9.81], [6.32, 3.88, 6.04], [6.46, 13.07, 5.66], [11.3, 9.62, 8.37], [5.2, 7.29, 6.3], [8.98, 2.51, 13.22], [1.75, 8.63, 3.54], [7.7, 13.89, 11.76], [0.74, 0.5, 4.81], [9.88, 3.65, 4.5], [8.6, 5.83, 11.3], [0.28, 11.32, 7.53], [8.18, 5.85, 7.73], [5.6, 2.47, 11.78], [6.2, 11.21, 13.82], [12.2, 2.26, 13.4], [2.76, 1.45, 10.33], [4.91, 13.84, 1.75], [4.12, 8.99, 6.58], [4.79, 10.45, 5.23], [14.12, 3.19, 10.88], [3.54, 4.58, 3.79], [7.32, 10.08, 2.56], [9.94, 8.87, 5.03]], "Te": [[12.96, 1.56, 4.61], [13.94, 4.15, 4.38], [11.59, 12.91, 13.36], [4.99, 9.33, 3.13], [1.14, 0.17, 13.67], [8.69, 10.82, 4.33], [9.05, 6.6, 1.95], [5.26, 4.93, 11.78], [11.45, 5.89, 13.28], [1.18, 6.97, 5.23], [2.38, 3.14, 2.24], [1.41, 10.63, 9.66], [2.51, 9.79, 12.6], [13.4, 10.23, 1.23], [2.82, 4.43, 14.12], [11.67, 6.28, 6.55], [2.39, 13.36, 2.46], [2.54, 7.23, 11.68], [1.29, 7.88, 9.21], [8.24, 13.54, 1.36], [10.03, 6.28, 9.31], [10.39, 0.54, 2.5], [13.07, 0.35, 0.68], [2.33, 7.19, 1.63], [6.4, 5.38, 0.15], [13.93, 12.41, 2.82], [13.05, 6.99, 10.98], [10.51, 11.45, 0.96], [13.53, 8.37, 6.52], [10.1, 3.34, 2.1], [13.99, 6.96, 0.79], [14.26, 10.76, 12.96], [0.01, 4.54, 13.91], [11.25, 8.01, 3.2], [12.11, 9.51, 10.76]]}}, "density": {"method": "The volume that VASP's r²SCAN+rVV10 gave after the learned potential's quench.", "known_error": "It was about 4% under the measured density in 32 chalcogenide glasses and films.", "g_per_cm3": 4.0}, "thermal_conductivity": {"method": "Calculated by the harmonic theory of Allen and Feldman, in r²SCAN+rVV10 without spin, by our plane-wave PAW DFT code. That relaxed the cell's atoms again at its volume, to 0.003 eV/Å, and found its force constants by perturbation theory, at 300 eV and Γ. They were interpolated to 4×4×4 wavevectors. The long-ranged forces of the Born charges are left out in this cell, and the levels there are smeared by 0.05 eV. A mode's diffusivity sums its couplings to the others by the heat flux, and we gave that sum's delta function a Gaussian's standard deviation of 0.44 meV, which is four spacings of the lower half of the modes. The modes have Bose–Einstein statistics, and the structure is frozen at every temperature. Anharmonicity, the long free paths of sound waves, any electrons' heat and a film's interfaces are left out.", "known_error": "It usually reads low, and it failed its check on changes. For about 35 chalcogenide glasses and films at room temperature, it gave a median of about 0.75 of the measured value, and 0.6 to 1.15 for eight in ten. Most bulk selenides read about 0.7, as did Ge₂Sb₂Te₅, the best-measured film, while one laboratory's films and two Te-rich glasses mostly read high. It followed the changes among bulk Ge–Ga–Se glasses, but among like tellurides it did worse than assuming none. Other temperatures are unchecked, and many such glasses soften or crystallise below 600 K.", "cautions": ["Some of these results are doubtful; see the notes after them."], "at_300_k_w_per_m_k": 0.139, "along_x_y_and_z_at_300_k_w_per_m_k": [0.164, 0.124, 0.128], "by_temperature_w_per_m_k": {"100 K": 0.127, "150 K": 0.133, "200 K": 0.136, "250 K": 0.138, "300 K": 0.139, "400 K": 0.14, "500 K": 0.14, "600 K": 0.14}, "notes_on_the_results": {"cautions": ["In this cell, some interpolated modes away from Γ are imaginary, and are left out.", "Its response to a field was very uneven, or off by over 10% by the program's estimate, so it was run again without the field."]}}, "run_times": ["r²SCAN+rVV10 relaxation, perturbation theory with a field and Allen–Feldman sums in our DFT code (100 atoms): 674 s on 16 vCPUs (AMD EPYC).", "r²SCAN+rVV10 relaxation, perturbation theory and Allen–Feldman sums in our DFT code (100 atoms): 947 s on 16 vCPUs (AMD EPYC)."]}